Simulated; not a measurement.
{"property": "core-level binding energies and their shifts (XPS)", "surface": "bare Co(0001)", "species": "SF6 (sulfur hexafluoride), after a reaction on the surface. It is split into F4S (bonded to the surface's Co) and 2 × F (bonded to the surface's Co). Within the adsorbate 2 S–F bonds opened.", "series": ["Core levels of the products of the adsorption of fluorinating gases on bare Co(0001), changing the gas", "Core levels of the products of the adsorption of compounds of S on bare Co(0001), changing the ligands", "Core levels of the products of the adsorption of the compounds MF6 on bare Co(0001), changing the central atom M", "Core levels of the products of the adsorption of SF6 on the close-packed faces of bare metals, changing the metal", "Core levels of the products of the adsorption of SF6 on the metals, nitrides and oxides that meet in selective deposition, changing the surface"], "slab": "The slab was cut from the bulk crystal, with 4 atomic layers. The lowest 2 are held at the bulk's places. Here its cell has 64 Co, S and 6 F in all, on 0.84 nm², which makes 1.19 of the added species per nm².", "definition": "A binding energy is the energy that takes one electron out of that atom's core shell, with the other electrons relaxed and the nuclei held, as in the main line of an X-ray photoelectron spectrum (XPS). It counts from the Fermi level. For a shift from a gas, the clean face's work function is added. A shift is this line less the other, so that a positive one is a higher binding energy. Its initial-state part is the change in the depth of the shell's Kohn–Sham level without a hole, and its final-state part is the rest, which is negative where the hole is better screened. Satellites, multiplets and vibrations are left out.", "method": "Plane-wave PAW DFT in VASP 6.6.1, in r²SCAN, RPBE and PBEsol, all on that one structure, with a cutoff of 450 eV, real-space projectors, Gaussian smearing of 0.15 eV, a shifted 3×3 mesh, and the Coulomb kernel cut off across the vacuum. The PAW files are Co, S_GW and F. Each energy is the difference of two self-consistent total energies, with and without the hole (ΔSCF). The hole is spherical and has no spin, and the rest of the core is frozen. The runs are spin-polarised, with a free moment. The electron goes to the Fermi level. Our own classical correction, for a charge and its mirror image with the calculated dipole, takes out the repulsion of the hole's periodic images. Charges are Bader's, from critic2, and count the hole's own. They're only a rough guide to a shift, since a hole makes its atom's basin swell, and the border between two atoms of one element moves easily. So a species' gain of Bader electrons overstates what the hole draws from the slab, most of all where its atom is bonded to the surface. A bond here is a distance within about 0.4 Å of the sum of two covalent radii.", "scale": "The calculation gives only differences, so each functional is made to match one measured line of each element, which no shift depends on: F 1s at 694.31 eV in HF gas (as given by Beach, 1985); S 2p3/2 at 170.2 eV in H2S gas (as given by Jolly, 1980); Co 2p3/2 at 778.06 eV from the Fermi level in CoTe₂ (as given by Shelke et al., 2025).", "known_errors": "Our lab check was on faces of metals, clean and with atoms or small molecules. r²SCAN missed 19 measured shifts of the substrate's own top atoms by 0.07 eV on average, or 20% of their mean size (RPBE by 0.06 eV and PBEsol by 0.06 eV), and by 0.1 at most, and had the right sign in 15 of the 15 of 0.2 eV or more. It missed 34 binding energies by 0.20 eV on average, or 0.05% (RPBE by 0.26 eV and PBEsol by 0.27 eV), and by 0.7 at most. In a change of those from one species or surface to another it missed by 0.29 eV, or 23% of the changes' mean size. That met our own marks. It had no case like this one, with such a species on this sort of substrate, so these values' errors may be larger. The scale of Co is set in a metallic crystal, and carries over to other materials less well. On such scales r²SCAN's binding energies of gases were off from measurements by -0.1 to +0.1 eV for Sn, -1.2 to -0.3 eV for Ti, -1.1 to -0.3 eV for Cr, +0.3 to +0.4 eV for Fe and +0.2 to +0.9 eV for Co (at most 0.3%), and no other element was tested. A distance between such a line and another element's has that error too, and shifts between like compounds should be surer. On the molecules by which we chose the PAW files, r²SCAN's shifts differed on average from those of all-electron PySCF, whose whole core relaxes, by 0.03 eV for F (3%; 8 molecules; 0.01 eV in the final-state part alone), 0.29 eV for S (6%; 6 molecules; 0.05 eV in the final-state part alone) and 0.04 eV for Co (5%; 2 molecules; 0.17 eV in the final-state part alone). In tests on Al, Cu or Ru, a line moved by 0.02 eV on average and 0.07 at most with the holes twice as far apart, at the same coverage (6 holes, in PBEsol); by 0.01 eV on average and 0.02 at most with a finer k-mesh (6 holes, in PBEsol); by 0.04 eV on average and 0.14 at most with a cutoff of 600 eV and exact projectors (6 holes, in r²SCAN). At the top of a tall species the holes' distance moved one by 0.11 eV. No thicker slab of a metal was tested. No shift of a surface species from a free molecule was checked against measurements, and such a one also has the error of the face's vacuum level. The lines are for this coverage, and include the field of the species in the other cells. In three PBEsol tests outside metals, a quarter of the coverage moved a line by 0.14 to 0.37 eV, or 14 to 27% of the species' change to the vacuum level. A line also depends on its structure: bonds 0.02 Å shorter moved one molecule's Hf 4f by 0.22 eV.", "substrate": {"about": "Its own lines are of a hole in a supercell of 36 atoms of the bulk crystal, at the slab's calculated lattice. The scales' crystals have lattices of their own, so even a pure metal's line can differ a little from the one that sets its scale.", "binding_energy_eV": {"Co 2p3/2": {"r²SCAN": 778.42, "RPBE": 778.29, "PBEsol": 778.35}}, "clean_face's_work_function_eV": {"r²SCAN": 5.01, "RPBE": 4.78, "PBEsol": 5.1}, "work_function_with_the_species_in_r²SCAN_eV": 4.84}, "lines": [{"line": "F 1s", "atom": "F1", "which_is": "F, bonded to 3 Co of the surface", "atoms_like_it_with_itself": 2, "bond_lengths_ang": {"surface Co": [2.05, 2.06, 2.06]}, "height_over_the_clean_face's_outermost_heavy_atom_ang": 1.5, "binding_energy_eV": {"r²SCAN": 683.84, "RPBE": 683.77, "PBEsol": 683.87}, "shifts": [{"from": "free SF6's F bonded to S", "eV": {"r²SCAN": -6.02, "RPBE": -6.04, "PBEsol": -5.82}, "initial-state_part_in_r²SCAN_eV": -1.77, "final-state_part_in_r²SCAN_eV": -4.25}], "in_r²SCAN": {"bader_charge_without_and_with_the_hole_e": [-0.72, -0.07], "species'_gain_of_bader_electrons_with_the_hole": 0.4, "correction_for_the_hole's_images_already_included_eV": -0.01}}, {"line": "S 2p3/2", "atom": "S2", "which_is": "S in F4S, bonded to 4 F", "atoms_like_it_with_itself": 1, "bond_lengths_ang": {"F": [1.55, 1.55, 1.62, 1.84]}, "height_over_the_clean_face's_outermost_heavy_atom_ang": 3.0, "binding_energy_eV": {"r²SCAN": 168.06, "RPBE": 167.95, "PBEsol": 167.99}, "shifts": [{"from": "free SF6's S bonded to 6 F", "eV": {"r²SCAN": -7.01, "RPBE": -6.82, "PBEsol": -6.48}, "initial-state_part_in_r²SCAN_eV": -2.61, "final-state_part_in_r²SCAN_eV": -4.4}], "in_r²SCAN": {"bader_charge_without_and_with_the_hole_e": [2.6, 1.9], "species'_gain_of_bader_electrons_with_the_hole": 1.02, "moment_without_and_with_the_hole_muB": [-0.01, -0.53], "correction_for_the_hole's_images_already_included_eV": 0.0}}, {"line": "F 1s", "atom": "F3", "which_is": "F in F4S, bonded to S, and to Co of the surface", "atoms_like_it_with_itself": 1, "bond_lengths_ang": {"S": [1.84], "surface Co": [2.13]}, "height_over_the_clean_face's_outermost_heavy_atom_ang": 2.2, "binding_energy_eV": {"r²SCAN": 684.55, "RPBE": 684.48, "PBEsol": 684.54}, "shifts": [{"from": "free SF6's F bonded to S", "eV": {"r²SCAN": -5.32, "RPBE": -5.32, "PBEsol": -5.16}, "initial-state_part_in_r²SCAN_eV": -1.51, "final-state_part_in_r²SCAN_eV": -3.81}], "in_r²SCAN": {"bader_charge_without_and_with_the_hole_e": [-0.65, -0.02], "species'_gain_of_bader_electrons_with_the_hole": 0.5, "correction_for_the_hole's_images_already_included_eV": -0.03}}, {"line": "F 1s", "atom": "F4", "which_is": "F in F4S, bonded to S", "atoms_like_it_with_itself": 1, "bond_lengths_ang": {"S": [1.62]}, "height_over_the_clean_face's_outermost_heavy_atom_ang": 3.9, "binding_energy_eV": {"r²SCAN": 686.52, "RPBE": 686.45, "PBEsol": 686.46}, "shifts": [{"from": "free SF6's F bonded to S", "eV": {"r²SCAN": -3.35, "RPBE": -3.36, "PBEsol": -3.23}, "initial-state_part_in_r²SCAN_eV": -0.28, "final-state_part_in_r²SCAN_eV": -3.07}], "in_r²SCAN": {"bader_charge_without_and_with_the_hole_e": [-0.66, 0.02], "species'_gain_of_bader_electrons_with_the_hole": 0.74, "correction_for_the_hole's_images_already_included_eV": -0.09}}, {"line": "F 1s", "atom": "F5", "which_is": "F in F4S, bonded to S", "atoms_like_it_with_itself": 2, "bond_lengths_ang": {"S": [1.55]}, "height_over_the_clean_face's_outermost_heavy_atom_ang": 4.1, "doubt": "The hole draws much of an electron from the slab, although it lies over 4 Å above the surface. That state may be weak in a spectrum, whose main line would then lie higher.", "binding_energy_eV": {"r²SCAN": 687.24, "RPBE": 687.14, "PBEsol": 687.21}, "shifts": [{"from": "free SF6's F bonded to S", "eV": {"r²SCAN": -2.62, "RPBE": -2.66, "PBEsol": -2.48}, "initial-state_part_in_r²SCAN_eV": 0.98, "final-state_part_in_r²SCAN_eV": -3.6}], "in_r²SCAN": {"bader_charge_without_and_with_the_hole_e": [-0.66, 0.01], "species'_gain_of_bader_electrons_with_the_hole": 0.9, "range_of_the_like_atoms'_initial-state_shifts_from_this_one_eV": [0.0, 0.05], "correction_for_the_hole's_images_already_included_eV": -0.05}}, {"line": "Co 2p3/2", "atom": "Co6", "which_is": "surface Co bonded to 9 Co, and to F of the species", "atoms_like_it_with_itself": 7, "bond_lengths_ang": {"Co": "2.39 to 2.55", "species F": [2.07]}, "height_over_the_clean_face's_outermost_heavy_atom_ang": 0.1, "doubt": "The atom has a moment, so its measured line is split by the hole's spin, and this is only about the mean of those parts.", "binding_energy_eV": {"r²SCAN": 778.3, "RPBE": 778.1, "PBEsol": 778.14}, "shifts": [{"from": "the substrate's own line", "eV": {"r²SCAN": -0.12, "RPBE": -0.2, "PBEsol": -0.21}, "initial-state_part_in_r²SCAN_eV": -0.17, "final-state_part_in_r²SCAN_eV": 0.05}], "in_r²SCAN": {"bader_charge_without_and_with_the_hole_e": [0.18, 0.05], "moment_without_and_with_the_hole_muB": [1.93, 0.59], "correction_for_the_hole's_images_already_included_eV": 0.0}}], "agreement_of_the_functionals": {"shifts_whose_sign_they_agree_on": 6, "shifts_whose_sign_they_disagree_on": 0, "their_mean_span": "0.22 eV, or 5% of the shifts' mean size"}, "clean_face's_top_atoms'_binding_energies_in_r²SCAN_eV": ["Co bonded to 9 Co, 0.0 Å deep: 778.28", "Co bonded to 12 Co, 1.9 Å deep: 778.47"], "structure": {"about": "In Å, with z along the outward normal. The atoms with lines are numbered, and the rest of the species and the slab's nearest atoms follow.", "cell_ang": [[9.853, 0.0, 0.0], [-4.927, 8.533, 0.0], [0.0, 0.0, 21.0]], "atoms": ["F1 0.00 0.00 0.00", "S2 -2.37 0.31 1.56", "F3 -3.66 -0.70 0.73", "F4 -1.31 1.14 2.45", "F5 -3.49 0.64 2.59", "Co6 -3.65 3.62 -1.42", "F -3.67 2.12 0.01", "F -1.86 -1.03 2.15", "Co -4.94 1.42 -1.44", "Co -1.21 -0.73 -1.48", "Co 1.31 -0.72 -1.42", "Co 0.04 1.48 -1.44", "Co -2.41 1.44 -1.48", "Co -3.66 -0.73 -1.40", "Co -4.89 5.67 -1.52", "Co -2.43 5.70 -1.52", "Co -2.44 4.27 -3.42", "Co -4.89 4.27 -3.42", "Co -3.67 2.15 -3.40", "Co -1.17 3.59 -1.52", "Co -6.16 3.58 -1.52", "Co -7.33 1.45 -1.52", "Co 0.02 5.69 -1.52", "Co -7.34 5.69 -1.53", "Co 3.72 -0.70 -1.53", "Co 0.04 0.01 -3.40", "Co -3.67 6.43 -3.42", "Co -1.20 2.14 -3.42", "Co -6.12 2.14 -3.43"]}, "run_times": ["the ground state of a slab in VASP, in PBEsol and then RPBE and then r²SCAN (71 atoms): 5,476 s on 16 vCPUs (AMD EPYC).", "a core hole of a slab in VASP, in PBEsol and then RPBE and then r²SCAN, 6 runs (71 atoms): 3,933 to 8,612 s each on 16 vCPUs (AMD EPYC, Intel Xeon)."]}